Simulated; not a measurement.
{"formula": "Y4PdSn8", "space_group": "Pmm2", "property": "Bader charges", "method": {"name": "r²SCAN, with Bader's analysis of the density", "program": "our DFT code", "known_error": "In our tests on over 100 crystals, our DFT code's and VASP's mean charges of an element differed by 0.01 e in the median, and by about 0.3 e at most, in perchlorates, where our DFT code's match a calculation with all the electrons."}, "notes": ["Sites are numbered by element in the order of the structure's list, and are given only where an element's atoms differ by 0.05 e or more.", "A Bader charge is not an oxidation state: in a salt it's usually smaller, and in an alloy it also counts how the atoms share the space.", "Our own script averages the atoms' charges, and gives any maximum of the density on a bond between two like atoms of a non-metal or metalloid to those atoms.", "Electrons between the atoms, as in an electride, count as an atom's unless the density has a maximum there.", "The values leave out spin–orbit coupling."], "values": {"mean_charges_e": {"Y": 1.59, "Pd": -1.11, "Sn": -0.66}, "charges_of_unlike_sites_e": {"Y1": 1.58, "Y2": 1.54, "Y3": 1.55, "Y4": 1.71, "Sn1": -0.56, "Sn2": -0.91, "Sn3": -0.93, "Sn4": -0.26, "Sn5": -0.8, "Sn6": -0.25, "Sn7": -0.98, "Sn8": -0.57}, "mean_basin_volumes_Å3": {"Y": 17.4, "Pd": 23.1, "Sn": 30.0}}, "structure": {"cell": {"a": 4.352, "b": 4.39, "c": 17.416}, "sites": [["Y", "1a", 0, 0, 0], ["Y", "1b", 0, 0.5, 0.4837], ["Y", "1c", 0.5, 0, 0.1983], ["Y", "1d", 0.5, 0.5, 0.6986], ["Pd", "1a", 0, 0, 0.7744], ["Sn", "1a", 0, 0, 0.3432], ["Sn", "1a", 0, 0, 0.6274], ["Sn", "1b", 0, 0.5, 0.1609], ["Sn", "1b", 0, 0.5, 0.862], ["Sn", "1c", 0.5, 0, 0.5178], ["Sn", "1c", 0.5, 0, 0.8635], ["Sn", "1d", 0.5, 0.5, 0.047], ["Sn", "1d", 0.5, 0.5, 0.3374]], "relaxed_in": "r²SCAN", "starting_structure": "a calculated one from the Alexandria database"}, "ground_state": {"method": "r²SCAN", "program": "our DFT code", "energy_above_hull_meV_per_atom": 26, "magnetic_order": "none"}, "run_times": {"this_property": ["Our DFT code, r²SCAN single point with Bader charges (13 atoms, 256 k-points): 27 s on 16 vCPUs (AMD EPYC)."]}}